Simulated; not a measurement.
{"formula": "KNa2BO3", "space_group": "Pmmn", "property": "point defect", "of": {"defect": "N on O's site", "site": ["O", "4f", 0.5371, 0.25, 0.6648]}, "method": {"name": "HSE06 supercell at one k-point, with the atoms held where r²SCAN left them after a search in PBEsol, and corrected for its size", "program": "VASP 6.6.1, with our DFT code for the band gap and the permittivities, and pydefect 0.10.1 for the correction", "known_error": "Only two deep acceptors' levels were checked, which were 0.06 and 0.13 eV deeper than measured."}, "notes": ["Only the nearest neighbours are listed, so longer bonds may be left out.", "The remaining notes are on the crystal's structure and ground state.", "The gap in r²SCAN is typically 20 to 30% too narrow, by our tests."], "caution": "Some of these results are doubtful; see the notes after them.", "structure": {"origin_choice": 2, "cell": {"a": 5.581, "b": 5.983, "c": 5.55}, "sites": [["K", "2a", 0.25, 0.25, 0.0779], ["Na", "4e", 0.25, 0.5208, 0.6255], ["B", "2b", 0.25, 0.75, 0.2041], ["O", "2b", 0.25, 0.75, 0.9558], ["O", "4f", 0.5371, 0.25, 0.6648]], "relaxed_in": "r²SCAN", "starting_structure": "a measured one from the Crystallography Open Database"}, "values": {"host_band_gap_eV": 4.68, "stable_charges": [0, -1], "transition_levels": [{"charges": "0/-1", "above_valence_band_eV": 3.15, "below_conduction_band_eV": 1.53}]}, "ground_state": {"method": "r²SCAN", "program": "our DFT code", "energy_above_hull_meV_per_atom": 0, "magnetic_order": "none"}, "notes_on_the_results": {"notes": ["Charges from +1 to −1 were calculated, in a supercell of 56 atoms whose images lie 9.9 Å apart. There, at one mean-value k-point, away from Γ, VASP relaxed ten defect structures with PBEsol, and then, with r²SCAN, the best at each charge that the defect held. A relaxation stops, often at its first step in the second functional, once it is predicted to gain under 4 meV more in the first or 8 meV in the second, and that gain is counted. One that runs out of steps may have up to 50 meV left. The size correction (after Kumagai and Oba) uses a static permittivity of 6.1 to 6.6 by axis. Of two sites it is on the one that is lowest at a charge of −1, by 0.06 eV in PBEsol. Its other charges were started only there, and on another site its levels may differ.", "VASP then ran HSE06 on three of the defect's structures and on the perfect cell, with the atoms held. Those are the states that were stable in r²SCAN or might become so, and the hybrid hasn't tested any other charge. The valence-band top is the perfect cell's highest level, moved by r²SCAN's step from its k-point to the true top, and the gap of 4.7 eV is HSE06's by our DFT code.", "As the Fermi level rises through the gap, the defect's charge goes from 0 to −1. (0/−1) lies 3.15 eV above the valence-band top and 1.53 eV below the conduction-band bottom. No positive state was found to be stable in the gap (though the crossing (+1/0) lies only 0.49 eV inside the valence band).", "Counting from the valence-band top, the study from r²SCAN's energies, in the same gap, has (+1/0) at 0.02 eV; (0/−1) at 3.16 eV.", "At a charge of −1, it has 1 B at 1.41 Å, where O had 1 B at 1.39 Å. At a charge of 0, with one unpaired electron and 76% of the atoms' spin on one N, it has 1 B at 1.44 Å, where O had 1 B at 1.39 Å.", "At a charge of +1, HSE06 leaves a force of 1.2 eV/Å, net of any in the perfect cell, on an atom of a localised state that misses being stable by 0.49 eV, so that state might gain up to some tenths of an eV by relaxing.", "HSE06 often makes so wide a gap too narrow, by a few tenths of an eV or, in the widest, by over 2 eV, so levels may lie further from one edge or both than is given, and one just inside the true gap may be missed."]}, "run_times": {"this_property": ["Our DFT code, r²SCAN single point (14 atoms, 54 k-points): 7 s on 4 vCPUs (AMD EPYC).", "Our DFT code, HSE06 single point (14 atoms, 36 k-points): 19 s on 16 vCPUs (AMD EPYC).", "Our DFT code, r²SCAN single point with band energies (14 atoms, 108 k-points, bands at 4 k-points): 9 s on 4 vCPUs (AMD EPYC).", "Our DFT code, r²SCAN DFPT Γ-point phonons, permittivity and Born charges with their ground state (14 atoms, 54 k-points, further k-points of its own for the field's response): 24 s on 16 vCPUs (AMD EPYC).", "pydefect, finite-size charge corrections, 11 runs: 2 s each on 4 vCPUs (AMD EPYC), summing to 22 s.", "Its runs, timed or not, include those on the perfect crystal, and the semilocal search for the defect's structures."]}}